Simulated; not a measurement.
{"formula": "Pb2O(SeO4)", "space_group": "C2/m", "property": "orbital make-up of the electronic states", "method": {"name": "r²SCAN, with Löwdin's projections of the states", "program": "our DFT code", "known_error": "In our tests on 61 crystals, our DFT code and VASP agreed within 0.05 eV on a centre and 1 point on a share nine times in ten, but another choice of orbitals often changes a share by 10 to 60% of itself, and typically moves a centre by 0.1 eV, or by 0.3 for an early metal's d and 0.7 for a metal's p."}, "notes": ["Our DFT code projects the states on free atoms' orbitals, made orthogonal by Löwdin's method, and our own script averages over energy, so counts and shares are approximate.", "A shell's centre is the mean energy of the middle 80% of its filled states, over all its element's atoms, and its marks are the means around their 10% and 90% points. Its count includes its share of the bonds, so a formally empty shell has one too.", "What a shell has below the lowest energy that is counted, as in the 2s bands of N, O and F, is left out, so its count can be short.", "Energies are from the valence-band top, and states are counted down to −12 eV, or −17 for Pb 6s. A shell may have gaps between its marks, so its centre is a mean and needn't be a level. Weight in a distant band can pull a mark far out, and the centre too.", "The shares of the highest filled and the lowest empty state are means over any states that are degenerate with them. Those within 0.3 eV can differ, since a flatter band nearby can outweigh that state.", "The rest of the states lies in shells that aren't named, such as most elements' outer s, or in no orbital, as between the atoms.", "These states are calculated without spin–orbit coupling, which would split Pb 6p and Se 4p.", "The remaining notes are on the crystal's structure and ground state.", "The gap in r²SCAN is typically 20 to 30% too narrow, by our tests."], "structure": {"cell": {"a": 14.093, "b": 5.75, "c": 7.21, "beta": 114.62}, "sites": [["Pb", "4i", 0.0186, 0, 0.2633], ["Pb", "4i", 0.3579, 0, 0.8894], ["Se", "4i", 0.3325, 0, 0.3405], ["O", "4g", 0, 0.2465, 0], ["O", "4i", 0.2091, 0, 0.3058], ["O", "4i", 0.4092, 0, 0.5871], ["O", "8j", 0.1458, 0.2686, 0.7718]], "relaxed_in": "r²SCAN", "starting_structure": "a calculated one from the Open Quantum Materials Database"}, "values": {"filled_shells": {"Pb 6s": {"electrons_per_atom": 1.8, "centre_eV": -5.24, "lower_mark_eV": -7.4, "upper_mark_eV": -0.5}, "Pb 6p": {"electrons_per_atom": 0.9, "centre_eV": -2.77, "lower_mark_eV": -6.5, "upper_mark_eV": -0.5}, "Se 4p": {"electrons_per_atom": 1.4, "centre_eV": -6.04, "lower_mark_eV": -7.0, "upper_mark_eV": -4.4}, "O 2p": {"electrons_per_atom": 4.9, "centre_eV": -2.81, "lower_mark_eV": -6.6, "upper_mark_eV": -1.0}}, "shares_within_0.3_eV_of_the_valence_band_top_percent": {"O 2p": 64, "Pb 6s": 23, "Pb 6p": 11, "the rest": 2}, "shares_within_0.3_eV_of_the_conduction_band_bottom_percent": {"Pb 6p": 55, "O 2p": 19, "Pb 6s": 2, "Se 4p": 1, "the rest": 24}, "shares_of_the_highest_filled_state_percent": {"O 2p": 61, "Pb 6s": 27, "Pb 6p": 10, "the rest": 2}, "shares_of_the_lowest_empty_state_percent": {"Pb 6p": 59, "O 2p": 16, "Se 4p": 1, "the rest": 24}}, "ground_state": {"method": "r²SCAN", "program": "our DFT code", "energy_above_hull_meV_per_atom": 0, "magnetic_order": "none"}, "run_times": {"this_property": ["Our DFT code, r²SCAN single point with density of states (16 atoms, 100 k-points, 1,089-point k-mesh for the density of states): 33 s on 16 vCPUs (AMD EPYC)."]}}